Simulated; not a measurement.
{"material": "amorphous Zr₆₇Ti₂₁Hf₁₂ oxide", "nominal_atomic_percent": {"Hf": 4.0, "O": 66.67, "Ti": 7.0, "Zr": 22.33}, "how_its_cells_were_made": "The learned potential PET-MAD-S 1.6 cooled 6 melts of about 100 atoms (starting temperature 3400 to 3900 K) at 75 to 240 K/ps, with its pressure corrected to DFT's, to 45% of their starting temperature, and then to 300 K in a few ps. VASP, in r²SCAN+rVV10 without spin, then relaxed each glass's atoms and volume at 0 K. Springs kept the hot anions from pairing. So fast a quench leaves more disorder than a real glass has, and the composition may really crystallise or unmix.", "cell": "Number 4 of 6. One cell's values scatter about the glass's.", "atoms_in_the_cell": {"Hf": 4, "O": 66, "Ti": 7, "Zr": 22}, "structure": {"method": "A learned potential's quench, last relaxed in r²SCAN+rVV10 by our DFT code.", "cubic_cell_side_angstrom": 10.746, "positions_angstrom": {"Hf": [[6.98, 0.6, 5.82], [6.8, 3.63, 0.75], [7.81, 4.39, 6.32], [5.06, 6.07, 2.3]], "O": [[4.02, 3.73, 8.35], [6.19, 1.78, 4.19], [6.13, 7.12, 3.84], [2.01, 3.08, 7.2], [9.5, 6.35, 1.77], [9.72, 6.65, 9.7], [8.27, 1.27, 9.61], [0.39, 1.14, 7.57], [0.42, 6.97, 4.41], [6.37, 5.6, 0.6], [8.92, 1.23, 3.87], [0.85, 4.63, 0.65], [0.46, 2.69, 2.43], [7.1, 9.62, 4.77], [6.01, 4.46, 5.47], [1.51, 7.57, 1.62], [5.23, 7.91, 1.52], [9.13, 0.24, 6.41], [2.45, 2.16, 0.38], [3.54, 9.71, 0.24], [8.88, 8.33, 6.8], [6.91, 10.6, 7.71], [5.65, 1.86, 7.33], [2.92, 0.6, 7.66], [5.99, 1.75, 0.89], [0.91, 1.47, 4.74], [4.79, 8.91, 8.24], [10.6, 9.74, 4.09], [0.93, 10.66, 9.93], [3.99, 6.58, 10.01], [7.14, 5.24, 7.91], [7.55, 10.66, 2.03], [3.69, 2.23, 5.4], [2.37, 10.13, 5.11], [4.2, 5.57, 4.09], [8.99, 9.16, 9.27], [0.02, 2.77, 9.61], [4.83, 10.57, 5.73], [7.82, 8.41, 1.04], [10.35, 9.5, 1.45], [8.51, 8.07, 3.54], [6.45, 10.02, 10.18], [1.36, 7.95, 9.81], [3.33, 5.24, 1.49], [10.63, 6.33, 7.42], [10.55, 3.99, 5.1], [9.76, 1.08, 1.06], [4.33, 5.89, 7.26], [4.22, 1.2, 9.68], [8.74, 5.97, 5.41], [8.26, 3.06, 2.01], [6.62, 7.29, 9.47], [1.17, 9.1, 7.18], [1.66, 5.27, 9.02], [3.81, 7.86, 5.57], [3.79, 2.12, 2.67], [5.74, 4.1, 2.48], [7.92, 2.39, 6.39], [6.17, 3.42, 9.62], [1.84, 5.22, 6.01], [2.45, 3.81, 3.91], [8.72, 4.39, 10.56], [1.99, 0.06, 2.2], [4.88, 10.33, 2.7], [6.48, 7.52, 6.42], [9.47, 3.85, 7.6]], "Ti": [[4.99, 6.59, 5.5], [3.89, 2.12, 7.24], [7.54, 1.55, 2.89], [0.01, 5.78, 5.62], [7.97, 7.78, 5.28], [2.71, 4.89, 7.56], [1.42, 3.2, 5.29]], "Zr": [[6.16, 1.21, 9.25], [7.18, 8.68, 8.07], [4.74, 3.56, 4.17], [0.04, 0.59, 2.85], [10.59, 8.14, 8.4], [4.09, 0.88, 1.0], [2.08, 6.25, 0.13], [10.34, 4.83, 9.04], [3.44, 9.45, 6.78], [10.37, 7.82, 2.8], [2.24, 3.5, 1.92], [5.49, 5.26, 8.94], [3.71, 0.42, 4.12], [8.56, 10.27, 0.24], [10.02, 3.07, 0.84], [1.55, 9.41, 0.65], [4.95, 8.44, 10.23], [8.24, 6.61, 0.3], [0.34, 10.53, 5.91], [1.72, 1.49, 9.21], [6.61, 8.96, 2.78], [9.29, 1.75, 7.85]]}}, "density": {"method": "The volume that VASP's r²SCAN+rVV10 gave after the learned potential's quench.", "known_error": "It was 4% from the measured density (root mean square) in 45 oxide glasses and dense films.", "g_per_cm3": 5.5}, "thermal_conductivity": {"method": "Calculated by the harmonic theory of Allen and Feldman, in r²SCAN+rVV10 without spin, by our plane-wave PAW DFT code. That relaxed the cell's atoms again at its volume, to 0.003 eV/Å, and found its force constants by perturbation theory, at 500 eV and Γ. They were interpolated to 4×4×4 wavevectors, with the long-ranged forces of the Born charges. A mode's diffusivity sums its couplings to the others by the heat flux, and we gave that sum's delta function a Gaussian's standard deviation of 1.1 meV, which is four spacings of the lower half of the modes. The modes have Bose–Einstein statistics, and the structure is frozen at every temperature. Anharmonicity, the long free paths of sound waves, any electrons' heat and a film's interfaces are left out.", "known_error": "It usually reads low, and it failed its check on films. For about 55 bulk oxide glasses at room temperature, it gave a median 0.8 of the measured value, and 0.65 to 1.1 for eight in ten. About a quarter of those were measured as diffusivities, which we multiplied by our own heat capacities. For 19 oxide and nitride films the median was 0.8 too, but that range was 0.5 to 1.6, and it predicted the changes between one laboratory's films no better than assuming none. In–Zn and In–Ga–Zn oxides read 0.45 to 0.75, and no oxide of Hf or Zr could be checked. Other temperatures are nearly unchecked, and the cold values can be much lower still, as Si₃N₄'s was at 100 K.", "cautions": ["Some of these results are doubtful; see the notes after them."], "at_300_k_w_per_m_k": 1.01, "along_x_y_and_z_at_300_k_w_per_m_k": [0.93, 1.03, 1.08], "by_temperature_w_per_m_k": {"100 K": 0.487, "150 K": 0.693, "200 K": 0.839, "250 K": 0.941, "300 K": 1.01, "400 K": 1.1, "500 K": 1.15, "600 K": 1.18}, "notes_on_the_results": {"cautions": ["In this cell, some interpolated modes away from Γ are imaginary, and are left out."]}}, "dielectric_response": {"method": "Perturbation theory in r²SCAN+rVV10 by our DFT code, on a shifted 2×2×2 mesh, with the ions' part from the harmonic modes at Γ. One soft mode can dominate that part in a cell.", "known_error": "These weren't themselves checked against measurements. In 356 oxide cells both constants were a median 2% above those of a method in VASP, whose static constant erred by about 25% against measured oxides. That one was 1.6 to 1.8 times too high for five of nine films with much La or Zr, and only 0.4 to 0.6 of the four highest measured constants, those of Nb₂O₅, SrTa₂O₆, LaLuO₃ and a bismuth borate.", "electronic_dielectric_constant": 4.71, "static_dielectric_constant": 24.7, "mean_born_charges_e": {"Hf": 5.11, "O": -2.58, "Ti": 4.71, "Zr": 5.3}}, "notes_on_the_results": {"remarks": ["1 of the 6 melts showed Bragg peaks at first, and ended amorphous only when cooled again, faster."]}, "run_times": ["r²SCAN+rVV10 relaxation, perturbation theory with a field and Allen–Feldman sums in our DFT code (99 atoms): 621 s on 16 vCPUs (AMD EPYC)."]}